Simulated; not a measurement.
{"formula": "Cs2CdHfTe4", "space_group": "Fddd", "property": "orbital make-up of the electronic states", "method": {"name": "r²SCAN+rVV10, with Löwdin's projections of the states", "program": "our DFT code", "known_error": "In our tests on 61 crystals, our DFT code and VASP agreed within 0.05 eV on a centre and 1 point on a share nine times in ten, but another choice of orbitals often changes a share by 10 to 60% of itself, and typically moves a centre by 0.1 eV, or by 0.3 for an early metal's d and 0.7 for a metal's p."}, "notes": ["Our DFT code projects the states on free atoms' orbitals, made orthogonal by Löwdin's method, and our own script averages over energy, so counts and shares are approximate.", "A shell's centre is the mean energy of the middle 80% of its filled states, over all its element's atoms, and its marks are the means around their 10% and 90% points. Its count includes its share of the bonds, so a formally empty shell has one too.", "In our tests against measurement (in arXiv:1505.05245 and arXiv:2007.11150), r²SCAN put the d states of Zn and Cd 1.6 to 3.2 eV too high.", "Energies are from the valence-band top, and states are counted down to −17 eV. A shell may have gaps between its marks, so its centre is a mean and needn't be a level. Weight in a distant band can pull a mark far out, and the centre too.", "The shares of the highest filled and the lowest empty state are means over any states that are degenerate with them. Those within 0.3 eV can differ, since a flatter band nearby can outweigh that state.", "The rest of the states lies in shells that aren't named, such as most elements' outer s, or in no orbital, as between the atoms. Most metals' empty p shells aren't projected on, so their neighbours' counts and shares take in part of that weight.", "The empty d shell of Cs isn't projected on, so the other atoms' shares take in part of that weight.", "These states are calculated without spin–orbit coupling, which would split Cs 5p, Hf 5d and Te 5p.", "The remaining notes are on the crystal's structure and ground state.", "The gap in r²SCAN+rVV10 is typically 20 to 30% too narrow, by our tests."], "values": {"filled_shells": {"Cs 5p": {"electrons_per_atom": 6.0, "centre_eV": -8.3, "lower_mark_eV": -8.4, "upper_mark_eV": -8.1}, "Cd 4d": {"electrons_per_atom": 10.0, "centre_eV": -8.26, "lower_mark_eV": -8.8, "upper_mark_eV": -8.0}, "Hf 5d": {"electrons_per_atom": 2.9, "centre_eV": null, "lower_mark_eV": null, "upper_mark_eV": -0.9}, "Te 5s": {"electrons_per_atom": 1.8, "centre_eV": -10.13, "lower_mark_eV": -10.6, "upper_mark_eV": -7.5}, "Te 5p": {"electrons_per_atom": 4.8, "centre_eV": -1.44, "lower_mark_eV": -3.0, "upper_mark_eV": -0.4}}, "shares_within_0.3_eV_of_the_valence_band_top_percent": {"Te 5p": 94, "Hf 5d": 2, "the rest": 2}, "shares_within_0.3_eV_of_the_conduction_band_bottom_percent": {"Hf 5d": 54, "Te 5p": 23, "Te 5s": 1, "the rest": 22}, "shares_of_the_highest_filled_state_percent": {"Te 5p": 97, "Hf 5d": 1, "the rest": 2}, "shares_of_the_lowest_empty_state_percent": {"Hf 5d": 49, "Te 5p": 19, "Te 5s": 1, "the rest": 30}}, "structure": {"origin_choice": 2, "cell": {"a": 6.66, "b": 15.156, "c": 27.02}, "sites": [["Cs", "16g", 0.125, 0.125, 0.4442], ["Cd", "8a", 0.125, 0.125, 0.125], ["Hf", "8b", 0.125, 0.125, 0.625], ["Te", "32h", 0.1111, 0.2706, 0.933]], "relaxed_in": "r²SCAN+rVV10", "starting_structure": "a calculated one from the Alexandria database"}, "ground_state": {"method": "r²SCAN+rVV10", "program": "our DFT code", "energy_above_hull_meV_per_atom": 16, "magnetic_order": "none"}, "notes_on_the_results": {"notes": ["Part of Hf 5d lies far down, among the s bands, which pull its lower mark down to −7.2 eV, and can pull its centre too, which comes out at −1.80 eV, so neither is given as a value.", "The highest energy at which Cs 5p holds most of the states is −8.18 eV, with no empty range between that and the next filled states."]}, "run_times": {"this_property": ["Our DFT code, r²SCAN+rVV10 single point with density of states (16 atoms, 5×5×5 k-mesh, 10×10×10 k-mesh for the density of states): 3.0 min on 16 vCPUs (Intel Xeon)."]}}